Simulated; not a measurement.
{"formula": "Sr2CrO4Cl", "space_group": "Pbcm", "property": "magnetic ground state among collinear orders", "method": {"name": "r²SCAN+U (U = 1 eV on Cr)", "program": "dft", "known_error": "On oxides and halides with a U in our tests, it told rightly whether a magnet has a net moment or is an antiferromagnet in 158 of 184, missed measured ordered moments by 0.3 μB on average, and gave an order to 10 of 11 that really have none. Its competing phases and elements may have used one too. Put on one zero, their energies agreed within 0.13 meV per atom in nine of ten, but about one magnetic run in fifty ended in another state."}, "notes": ["The moments are spins alone, and a site's is that within a sphere whose radius is about 0.4 of its atom's shortest bond."], "caution": "Some of these results are doubtful; see the notes after them.", "values": {"magnetic_order": "ferromagnetic", "kind_of_order_is_decided_in_this_method": false, "net_moment_μB_per_formula_unit": 1.0, "magnetisation_T": 0.084, "site_moments_μB": {"Cr": 0.77}, "list_of_orders": [{"order": "parallel spins", "energy_meV_per_magnetic_atom": 0}, {"order": "spins opposed in none of the Cr–Cr pairs at 4.07 Å, half at 5.71 Å and none at 6.16 Å", "energy_meV_per_magnetic_atom": 0.1}, {"order": "spins opposed in none of the Cr–Cr pairs at 4.07 Å, all at 5.71 Å and none at 6.16 Å", "energy_meV_per_magnetic_atom": 0.2}, {"order": "spins opposed in all of the Cr–Cr pairs at 4.07 Å, all at 5.71 Å and all at 6.16 Å", "energy_meV_per_magnetic_atom": 0.3}]}, "structure": {"cell": {"a": 6.515, "b": 7.472, "c": 11.429}, "sites": [["Sr", "4c", 0.1216, 0.25, 0], ["Sr", "4d", 0.3651, 0.534, 0.25], ["Cr", "4c", 0.6238, 0.25, 0], ["Cl", "4d", 0.023, 0.8283, 0.25], ["O", "8e", 0.2175, 0.5773, 0.0327], ["O", "8e", 0.4648, 0.2317, 0.6178]], "relaxed_in": "r²SCAN+U (U = 1 eV on Cr)", "starting_structure": "a calculated one from the Materials Project"}, "ground_state": {"method": "r²SCAN+U", "program": "dft", "energy_above_hull_meV_per_atom": 0}, "notes_on_the_results": {"notes": ["By their coarse meshes of k-points, the list's energies can be several meV off.", "The lowest orders that were compared lie within 1 meV per magnetic atom of each other, so in this method the crystal would order only below about 10 K, if at all, unless other pairs of spins couple more strongly.", "The magnetic order is undecided, since the lowest states are too close to rank with confidence. One of them has opposed spins and no net moment, and the values are for another.", "This is the lowest state found from 20 collinear starts. The list's distances and energies, per Cr, are from rougher runs with fewer k-points, on the structure relaxed from parallel spins. With the full k-points, and relaxed only where that promised a gain, the best other state of short period (spins opposed in none of the pairs at 4.07 Å, all at 5.71 Å and none at 6.16 Å) lies 0.2 meV per Cr higher. An order that turns over less often, as with two layers up and two down, or unevenly, as with one spin in four, lies closer to parallel spins, at +0.1 meV per Cr with the full k-points, but isn't counted as the best other state. The gap depends on the order: in r²SCAN+U and on the same k-points, another state, with opposed spins and no net moment, has a gap that is 0.07 eV wider. In the rougher runs, an opposed order at +0.3 meV per Cr has a gap in r²SCAN+U that is 0.18 eV wider than parallel spins'. The list leaves out further states, from +0.3 up.", "The electrons with a U may settle in several states, and this is the lowest that a search found in this cell.", "In our tests on oxides of tetravalent or pentavalent Cr, so narrow a gap in r²SCAN with a U was typically a quarter of HSE06's. So it may be several times too narrow, though the only one that we could set against measurement was too wide."]}}